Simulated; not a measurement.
{"material": "amorphous SiO₂/largely crystalline HfO₂ with an oxide layer of 50% Nb and 50% Sc, at 10.9×10¹⁴ cations/cm²", "family": "thinner and thicker dipole layers between amorphous silica and largely crystalline hafnia", "design": {"dopant": "Nb", "codopant": "Sc", "share": 50, "cations": 12}, "added_cations_1e14_per_cm2": {"Nb": 5.44, "Sc": 5.44}, "method": "Learned potentials made this structure. NEP89 quenched the two films, and PET-MAD relaxed them, and then, with every mass set to 25 u, melted the middle of the stack at 5000 K, held it at 3200 K for 4.5 ps, cooled it to 1400 K in 9 ps and then to 100 K, and relaxed it. r²SCAN at 500 eV (PAW, Γ point, dipole correction) then relaxed it for up to 12 steps, towards 0.12 eV/Å. Atoms tagged 0 stayed where the potentials put them, and those tagged 2 moved as one body. The undoped stacks' and crystalline oxides' values were calculated beforehand in the DFT code, with the same PAW files. A threshold shift is the vacuum step of a blank, which is the same stack with a layer of HfO₂, less this stack's. The blank's layer has as many cations as this one. What HSE06 adds to the blank is taken from a blank with eight. No cell was tested for whether bonds still join the silica to the hafnia.", "check_against_measurements": "At this dose the method failed its check. With La, Al and Y, mean shifts from the blank were 0.37 V off, where predicting no shift gives 0.29, though the three came out in the measured order. From the stack with no layer, which wasn't the check's zero, they were 0.20 V off. The measured values were interpolated or scaled from other doses, and the other elements and quantities are unchecked at this one. No measured shift was compared for Nb. Measured with Sc alone, in other stacks: −0.05 V for a whole film of its oxide, with fixed charge taken out (Adachi et al., ECS Transactions 11(4), 157, 2007).", "limits": "There is no silicon channel, gate metal or fixed charge, and the layer was put at the interface by hand. The potentials have no explicit long-range electrostatics. PET-MAD's energies favour large dipoles more than r²SCAN's do, so it probably exaggerates differences between layers. The slab's free faces can set its gap. The melt's height is fixed by an assumed volume for each oxide, which the added thickness mostly repeats.", "note": "This is one small glass. Its step scatters from glass to glass by 0.6 to 1.2 V, depending on the layer, so only the mean of many is a prediction. A state's shares are as the DFT code divides it among the atoms, and another division would give other shares.", "zero_of_the_shifts": "The blank only adds HfO₂ to HfO₂, which should shift nothing, yet its vacuum step lies 0.41 ± 0.05 V from that of the stack with no layer, for an unknown cause. So the zero of these shifts is unsure by about that much, and those from the blank were mostly more negative than the measured ones. This layer's mean shift is negative from the blank and positive from the stack with no layer, so the calculation doesn't show which way it moves a threshold.", "threshold_shift_of_all_cells_V": {"mean": -0.199, "standard_error": 0.065, "cells": 128, "mean_from_the_stack_with_no_layer": 0.211}, "r2SCAN": {"vacuum_step_hafnia_less_silica_eV": -0.618, "slab_gap_eV": 3.474, "highest_filled_state_shares": {"Si": 0.0, "O": 0.95, "Hf": 0.04, "Nb": 0.01, "Sc": 0.01}, "lowest_empty_state_shares": {"Si": 0.0, "O": 0.29, "Hf": 0.02, "Nb": 0.67, "Sc": 0.01}, "threshold_shift_V": -1.135, "largest_force_left_eV_per_angstrom": 0.583, "dopants": {"Nb": {"effective_coordination_number": 4.94, "oxygen_bond_angstrom": 1.945, "share_of_its_oxygens_on_Si": 0.03, "share_of_its_oxygens_on_Hf": 0.55}, "Sc": {"effective_coordination_number": 4.95, "oxygen_bond_angstrom": 2.078, "share_of_its_oxygens_on_Si": 0.14, "share_of_its_oxygens_on_Hf": 0.55}}, "Si_O_Si_bridges": 46, "oxygens_on_one_Si": 4, "O_O_bonds": 0}, "structure_from_the_learned_potentials": {"cell_angstrom": [10.5, 10.5, 31.0], "elements": "Si O O O O O O O O O Si O Si O O Si Si Si O O O O Si O O O O O Si O O Si O O O Si Si O O O O O O O O Si O Si O O Si Si Si O Si Si Si Si O O Si O O Si O O O Si O O Si O O O Hf Hf Hf O O Hf Hf O O O O Hf O O O Hf O O Hf O O O Hf O O Hf Hf Hf O Hf O O O O Hf O Hf O O O Hf Hf O O O O Hf O Hf O Hf O O O O Hf O O O O O O O Hf O O O O Hf Hf Nb O O Sc O Nb O Nb O O O Sc Sc Sc O O O Nb O O Nb O O O O O Sc O O O O Sc O O Nb O", "tags": "101111111000101100001001001001001111110001001000101111111000110011000111211211111111222211121212121221211221222221112122212122121222112111211222111111111111111111111111111111111111", "positions_angstrom": [[6.83, 4.348, 11.858], [1.604, 3.578, 8.79], [8.982, 1.676, 9.746], [0.394, 2.901, 10.962], [7.997, 5.442, 11.996], [8.144, 9.734, 10.044], [7.178, 0.248, 12.327], [5.991, 4.639, 10.463], [5.581, 9.434, 10.71], [5.848, 6.997, 9.153], [1.526, 3.075, 7.257], [8.261, 9.441, 5.526], [7.999, 1.564, 12.798], [1.726, 1.472, 7.192], [10.003, 7.006, 12.026], [0.906, 6.871, 11.226], [8.939, 3.014, 6.172], [4.393, 4.19, 7.199], [9.164, 0.213, 7.649], [5.529, 4.785, 6.141], [4.34, 1.248, 10.519], [5.599, 0.946, 6.354], [9.341, 0.075, 6.031], [0.99, 9.441, 13.7], [7.541, 5.536, 7.71], [2.897, 3.779, 6.593], [5.909, 4.62, 13.148], [0.413, 10.182, 5.769], [8.28, 0.438, 8.969], [2.015, 6.996, 12.438], [4.138, 5.215, 8.432], [7.196, 8.347, 6.158], [1.097, 5.408, 10.582], [7.562, 8.12, 11.969], [0.564, 0.205, 10.212], [10.207, 1.474, 10.752], [1.472, 9.462, 9.644], [8.042, 1.778, 14.379], [1.435, 9.415, 8.009], [3.192, 10.084, 6.121], [8.231, 4.339, 5.469], [0.894, 9.384, 17.364], [5.116, 2.912, 7.895], [6.744, 0.899, 8.684], [8.456, 6.816, 9.852], [7.1, 5.345, 6.151], [7.702, 2.66, 7.196], [7.386, 6.855, 8.654], [2.955, 9.532, 10.27], [7.171, 6.848, 5.47], [1.52, 3.875, 10.344], [4.98, 5.729, 9.741], [3.465, 2.046, 11.641], [7.478, 2.86, 11.961], [4.385, 10.225, 9.959], [8.479, 6.873, 11.475], [7.086, 9.515, 11.28], [1.708, 10.411, 6.753], [7.702, 8.119, 7.688], [9.097, 1.572, 5.38], [4.521, 3.961, 13.671], [1.571, 2.962, 17.373], [4.488, 10.1, 8.35], [6.295, 1.896, 7.493], [0.915, 8.025, 10.12], [2.302, 1.114, 12.187], [5.653, 8.899, 6.176], [4.717, 10.113, 6.741], [10.487, 3.394, 6.683], [2.935, 3.448, 10.973], [3.63, 6.508, 12.441], [3.962, 6.265, 10.87], [4.719, 5.945, 25.62], [0.845, 5.926, 21.946], [5.284, 4.371, 16.931], [6.158, 9.448, 24.093], [2.096, 4.268, 21.486], [5.935, 0.53, 20.073], [1.941, 5.169, 16.027], [4.622, 0.899, 21.543], [10.417, 7.695, 21.274], [6.176, 5.582, 18.607], [3.127, 0.788, 20.239], [6.859, 3.726, 20.069], [2.277, 5.947, 25.568], [0.908, 2.447, 24.088], [9.97, 9.447, 25.619], [5.043, 0.698, 23.802], [6.053, 2.218, 21.984], [8.29, 5.106, 18.269], [5.397, 9.45, 21.994], [10.292, 7.697, 23.805], [5.987, 7.643, 17.993], [5.044, 7.696, 23.806], [6.284, 5.62, 21.905], [10.293, 4.198, 23.804], [10.318, 0.927, 21.289], [2.277, 2.447, 25.561], [2.645, 0.631, 17.779], [8.824, 4.195, 25.196], [6.161, 2.447, 24.098], [5.203, 4.991, 20.354], [9.97, 5.946, 25.619], [4.088, 7.713, 21.675], [0.391, 9.553, 21.973], [5.043, 4.196, 23.805], [2.319, 0.694, 23.606], [4.144, 9.213, 18.352], [0.909, 5.948, 24.093], [2.278, 9.45, 25.566], [3.571, 4.194, 25.194], [7.528, 2.45, 25.575], [7.571, 4.192, 23.612], [8.072, 6.93, 17.552], [3.005, 2.431, 18.815], [7.093, 9.099, 20.644], [7.571, 0.702, 23.612], [1.048, 2.503, 21.945], [7.57, 7.696, 23.612], [4.718, 9.446, 25.617], [3.571, 0.695, 25.191], [4.646, 2.113, 17.774], [6.158, 5.946, 24.095], [7.235, 3.761, 16.947], [3.572, 7.695, 25.195], [7.528, 9.45, 25.566], [2.664, 8.616, 20.844], [2.321, 4.198, 23.607], [6.226, 0.908, 16.356], [8.823, 7.696, 25.195], [9.972, 2.445, 25.616], [10.292, 0.696, 23.801], [0.3, 8.211, 19.447], [5.376, 7.481, 20.141], [4.719, 2.444, 25.62], [0.58, 0.67, 19.482], [1.54, 4.215, 19.6], [2.132, 9.558, 19.12], [7.528, 5.948, 25.568], [5.2, 6.342, 16.358], [10.255, 5.014, 14.685], [2.321, 7.696, 23.611], [0.908, 9.447, 24.092], [8.824, 0.696, 25.196], [7.397, 1.824, 20.224], [8.005, 1.838, 18.523], [4.626, 7.494, 13.173], [10.02, 7.714, 17.577], [1.305, 2.861, 14.137], [4.522, 0.086, 17.034], [3.757, 4.505, 18.33], [1.816, 5.314, 17.99], [9.599, 1.203, 12.291], [9.721, 2.709, 16.445], [8.906, 2.556, 21.274], [0.386, 1.05, 17.344], [0.919, 0.969, 13.511], [4.598, 7.88, 15.123], [4.392, 2.564, 12.865], [4.568, 3.701, 15.236], [3.402, 5.113, 13.295], [7.909, 1.667, 16.389], [3.849, 3.28, 20.721], [8.419, 0.16, 20.855], [1.522, 9.238, 15.441], [2.284, 6.986, 18.319], [0.141, 7.754, 15.622], [9.001, 0.268, 16.736], [1.073, 0.664, 15.505], [5.698, 8.94, 16.438], [1.123, 6.434, 14.51], [7.192, 8.995, 18.76], [8.955, 5.406, 20.097], [3.571, 5.792, 21.385], [2.643, 7.647, 15.168], [8.087, 4.488, 21.561], [10.348, 5.593, 17.744], [3.543, 9.99, 15.549], [0.634, 3.67, 15.595], [8.509, 7.872, 21.184]]}, "structure_after_r2SCAN": {"cell_angstrom": [10.5, 10.5, 31.0], "elements": "Si O O O O O O O O O Si O Si O O Si Si Si O O O O Si O O O O O Si O O Si O O O Si Si O O O O O O O O Si O Si O O Si Si Si O Si Si Si Si O O Si O O Si O O O Si O O Si O O O Hf Hf Hf O O Hf Hf O O O O Hf O O O Hf O O Hf O O O Hf O O Hf Hf Hf O Hf O O O O Hf O Hf O O O Hf Hf O O O O Hf O Hf O Hf O O O O Hf O O O O O O O Hf O O O O Hf Hf Nb O O Sc O Nb O Nb O O O Sc Sc Sc O O O Nb O O Nb O O O O O Sc O O O O Sc O O Nb O", "tags": "101111111000101100001001001001001111110001001000101111111000110011000111211211111111222211121212121221211221222221112122212122121222112111211222111111111111111111111111111111111111", "positions_angstrom": [[6.799, 4.334, 11.879], [1.604, 3.578, 8.79], [9.002, 1.684, 9.706], [0.383, 2.902, 10.951], [7.975, 5.423, 11.99], [8.146, 9.745, 10.056], [7.173, 0.23, 12.354], [5.926, 4.658, 10.511], [5.574, 9.442, 10.716], [5.848, 6.997, 9.153], [1.526, 3.075, 7.257], [8.261, 9.441, 5.526], [7.998, 1.564, 12.769], [1.726, 1.472, 7.192], [9.97, 6.99, 12.047], [0.874, 6.869, 11.233], [8.939, 3.014, 6.172], [4.393, 4.19, 7.199], [9.164, 0.213, 7.649], [5.529, 4.785, 6.141], [4.285, 1.23, 10.477], [5.599, 0.946, 6.354], [9.341, 0.075, 6.031], [0.842, 9.527, 13.783], [7.541, 5.536, 7.71], [2.897, 3.779, 6.593], [5.935, 4.581, 13.213], [0.413, 10.182, 5.769], [8.28, 0.438, 8.969], [1.957, 7.016, 12.452], [4.138, 5.215, 8.432], [7.196, 8.347, 6.158], [1.076, 5.412, 10.579], [7.531, 8.103, 11.947], [0.587, 0.213, 10.2], [10.212, 1.473, 10.728], [1.465, 9.446, 9.644], [8.087, 1.798, 14.348], [1.435, 9.415, 8.009], [3.192, 10.084, 6.121], [8.231, 4.339, 5.469], [0.798, 9.569, 17.437], [5.116, 2.912, 7.895], [6.744, 0.899, 8.684], [8.458, 6.802, 9.85], [7.1, 5.345, 6.151], [7.702, 2.66, 7.196], [7.386, 6.855, 8.654], [2.951, 9.48, 10.262], [7.171, 6.848, 5.47], [1.509, 3.879, 10.344], [4.949, 5.755, 9.755], [3.453, 2.041, 11.619], [7.452, 2.841, 11.92], [4.368, 10.203, 9.957], [8.448, 6.855, 11.475], [7.078, 9.517, 11.284], [1.708, 10.411, 6.753], [7.702, 8.119, 7.688], [9.097, 1.572, 5.38], [4.492, 3.949, 13.604], [1.564, 3.137, 17.218], [4.488, 10.1, 8.35], [6.295, 1.896, 7.493], [0.866, 8.027, 10.128], [2.291, 1.147, 12.228], [5.653, 8.899, 6.176], [4.717, 10.113, 6.741], [10.487, 3.394, 6.683], [2.924, 3.439, 10.946], [3.571, 6.535, 12.436], [3.929, 6.365, 10.849], [4.684, 5.929, 25.486], [0.773, 5.922, 21.818], [5.202, 4.332, 16.788], [6.122, 9.432, 23.96], [2.07, 4.335, 21.353], [5.963, 0.32, 19.82], [1.836, 5.325, 15.881], [4.577, 0.483, 21.328], [10.464, 7.731, 21.269], [6.296, 5.353, 18.396], [3.084, 1.033, 20.158], [6.591, 3.691, 20.329], [2.242, 5.931, 25.435], [0.872, 2.431, 23.954], [9.934, 9.43, 25.486], [5.008, 0.682, 23.668], [5.872, 1.92, 21.794], [8.493, 4.824, 17.785], [5.81, 9.296, 21.867], [10.256, 7.681, 23.672], [6.316, 7.384, 17.69], [5.009, 7.68, 23.673], [6.111, 5.85, 21.749], [10.258, 4.182, 23.67], [10.222, 1.01, 21.267], [2.242, 2.431, 25.428], [2.51, 0.827, 17.754], [8.788, 4.179, 25.063], [6.125, 2.43, 23.965], [5.108, 4.989, 20.107], [9.934, 5.93, 25.486], [4.459, 7.671, 21.467], [0.462, 9.607, 21.839], [5.008, 4.179, 23.672], [2.284, 0.678, 23.473], [3.974, 9.502, 18.405], [0.873, 5.932, 23.96], [2.242, 9.434, 25.433], [3.536, 4.178, 25.061], [7.493, 2.433, 25.442], [7.536, 4.176, 23.479], [8.117, 6.641, 17.037], [2.951, 2.618, 18.736], [7.283, 9.007, 20.299], [7.536, 0.686, 23.479], [0.969, 2.567, 21.822], [7.535, 7.68, 23.478], [4.683, 9.43, 25.484], [3.536, 0.679, 25.058], [4.603, 2.232, 17.686], [6.122, 5.929, 23.962], [7.098, 3.715, 16.505], [3.537, 7.679, 25.062], [7.492, 9.434, 25.433], [3.27, 9.128, 20.963], [2.286, 4.182, 23.474], [6.193, 0.861, 16.338], [8.787, 7.68, 25.062], [9.936, 2.429, 25.483], [10.256, 0.68, 23.668], [0.477, 8.275, 19.49], [5.617, 7.598, 19.753], [4.683, 2.428, 25.487], [0.53, 0.842, 19.485], [1.521, 4.293, 19.46], [2.099, 9.804, 19.216], [7.493, 5.932, 25.435], [5.16, 6.314, 16.234], [10.046, 5.212, 14.789], [2.285, 7.68, 23.478], [0.873, 9.431, 23.958], [8.788, 0.68, 25.063], [7.233, 1.819, 20.223], [7.73, 2.144, 18.478], [4.504, 7.521, 13.244], [9.784, 7.937, 17.674], [0.994, 3.017, 14.023], [4.425, 0.179, 17.048], [3.77, 4.626, 18.238], [1.818, 5.496, 17.888], [9.574, 1.194, 12.243], [9.575, 3.14, 16.688], [8.748, 2.551, 21.247], [0.364, 1.25, 17.394], [0.861, 1.054, 13.526], [4.417, 7.933, 15.198], [4.448, 2.557, 12.779], [4.344, 3.66, 15.154], [3.407, 5.074, 13.142], [7.773, 1.779, 16.337], [3.782, 3.484, 20.573], [8.424, 0.15, 20.637], [1.394, 9.403, 15.544], [2.436, 7.083, 18.26], [-0.071, 8.001, 15.714], [9.024, 0.552, 16.817], [1.003, 0.851, 15.519], [5.573, 8.885, 16.573], [0.828, 6.701, 14.534], [7.822, 8.664, 18.448], [8.817, 5.018, 19.68], [3.485, 5.978, 21.093], [2.445, 7.773, 15.222], [8.011, 4.602, 21.37], [10.426, 5.854, 17.744], [3.444, 10.068, 15.575], [0.54, 3.85, 15.551], [8.567, 7.696, 21.027]]}, "run_times": ["melt and quench of 2 cells with the learned potential PET-MAD, 64 runs (180 atoms): 2,268 to 5,567 s each on 4 vCPUs (AMD EPYC, Intel Xeon).", "r²SCAN relaxation, 128 runs (180 atoms): 93 to 1,139 s each on 16 vCPUs (AMD EPYC, Intel Xeon).", "HSE06 single point, 4 runs (180 atoms): 490 to 1,133 s each on 16 vCPUs (AMD EPYC, Intel Xeon)."]}